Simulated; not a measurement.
{"formula": "YCoC2", "space_group": "Cmcm", "property": "orbital make-up of the electronic states", "method": {"name": "r²SCAN, with Löwdin's projections of the states", "program": "our DFT code", "known_error": "In our tests on 61 crystals, our DFT code and VASP agreed within 0.05 eV on a centre and 1 point on a share nine times in ten, but another choice of orbitals often changes a share by 10 to 60% of itself, and typically moves a centre by 0.1 eV, or by 0.3 for an early metal's d and 0.7 for a metal's p."}, "notes": ["Our DFT code projects the states on free atoms' orbitals, made orthogonal by Löwdin's method, and our own script averages over energy, so counts and shares are approximate.", "A shell's centre is the mean energy of the middle 80% of its filled states, over all its element's atoms, and its marks are the means around their 10% and 90% points. Its count includes its share of the bonds, so a formally empty shell has one too.", "Energies are from the Fermi level, and states are counted down to −12 eV, or −17 for Y 4d and C 2p. A shell may have gaps between its marks, so its centre is a mean and needn't be a level. Weight in a distant band can pull a mark far out, and the centre too.", "Densities of states are of both spins, and are converged to about 5%, except beside narrow peaks and in dips. Those at the Fermi level are averaged over about 0.1 eV, so beside a steep edge they take in its tail.", "The rest of the states lies in shells that aren't named, such as most elements' outer s, or in no orbital, as between the atoms. Most metals' empty p shells aren't projected on, so their neighbours' counts and shares take in part of that weight.", "The d shell of Y is wide enough to take in part of the neighbours' states, so its weight in the filled states and at the Fermi level can be too high.", "The remaining notes are on the crystal's structure and ground state.", "The crystal lies 38 meV per atom above another structure of this formula, one built by analogy with a form of SmCoC₂, in space group Cc.", "r²SCAN puts the magnetic metals Cr, Fe and Co too low in energy beside many of their compounds, so one that has been made can seem unstable, most of all where that element is among its competing phases."], "caution": "The crystal's structure or ground state is in some doubt; see the notes after the results.", "values": {"filled_shells": {"Y 4d": {"electrons_per_atom": 2.0, "centre_eV": -3.6, "lower_mark_eV": -10.9, "upper_mark_eV": -0.9}, "Co 3d": {"electrons_per_atom": 7.7, "centre_eV": -2.29, "lower_mark_eV": -5.1, "upper_mark_eV": -1.0}, "C 2p": {"electrons_per_atom": 3.3, "centre_eV": -5.1, "lower_mark_eV": -9.9, "upper_mark_eV": -1.7}}, "states_at_the_fermi_level_per_eV_per_atom": 0.11, "mean_states_per_eV_per_atom_in_ranges_from_the_fermi_level": {"−1.5 to 0 eV": 0.59, "−0.3 to 0 eV": 0.13, "0 to 0.3 eV": 0.18, "0 to 1.5 eV": 0.37}, "shares_at_the_fermi_level_percent": {"Co 3d": 45, "C 2p": 25, "Y 4d": 22, "the rest": 7}, "states_at_the_fermi_level_per_eV_per_atom_of_its_element": {"Y 4d": 0.1, "Co 3d": 0.21, "C 2p": 0.057}}, "structure": {"cell": {"a": 4.118, "b": 9.186, "c": 4.852}, "sites": [["Y", "4c", 0, 0.3196, 0.25], ["Co", "4a", 0, 0, 0], ["C", "8g", 0.169, 0.5845, 0.25]], "relaxed_in": "r²SCAN", "starting_structure": "a calculated one from the Alexandria database"}, "ground_state": {"method": "r²SCAN", "program": "our DFT code", "energy_above_hull_meV_per_atom": 38, "magnetic_order": "none"}, "notes_on_the_results": {"notes": ["Within 1.5 eV of the Fermi level the density of states, per eV and atom and averaged over about 0.1 eV, is highest (1.15) at −1.05 eV. Within 1.5 eV of the Fermi level it is lowest (0.097) at +0.05 eV.", "The remaining notes are on the crystal's structure and ground state.", "Another structure of this formula, one from the Materials Project in space group Amm2, lies 33 meV per atom below the crystal."]}, "run_times": {"this_property": ["Our DFT code, r²SCAN single point with density of states (8 atoms, 800 k-points, 4,536-point k-mesh for the density of states): 22 s on 16 vCPUs (Intel Xeon)."]}}